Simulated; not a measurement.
{"formula": "NiMnCl4", "space_group": "P2/m", "property": "magnetic ordering temperature, exchange couplings and magnons", "method": {"name": "r²SCAN+U+rVV10 (U = 2.4 eV on Ni and 1.7 eV on Mn) fit to collinear orders' energies, with a classical Monte Carlo", "program": "The DFT code and UppASD 6.0.2", "known_error": "On oxides and fluorides with a U it was mostly too low, and came within a quarter of the measured ordering temperature for 7 of 9 in our first test but only 1 of 11 in a second, where it gave 0.1 to 2 times the measured one, and it was far too high for a ferromagnetic iodide."}, "notes": ["These values belong to the calculated collinear order, which may well not be the real one, and another order would have others.", "The couplings are from the energies of collinear orders, with the relaxed crystal held. 29 runs were made, in cells of up to 24 atoms. The k-meshes have 16 to 72 points.", "The model leaves out anisotropy, which can hold a collinear order against a small gain.", "The Curie–Weiss temperature is much rougher than an ordering temperature, and can have the wrong sign where couplings compete.", "A coupling's neighbours are the number of such pairs that an atom of its first site has, on average.", "With a U the couplings and magnons may still be too strong. Classical spins order too low, which can hide that in the temperature.", "The remaining notes are on the crystal's structure and ground state.", "In our tests on five chlorides and bromides, the gap in r²SCAN with a U was up to 1.5 eV too narrow.", "r²SCAN+U+rVV10 can choose the wrong magnetic order, or give one to a crystal that really has none."], "caution": "Some of these results are doubtful; see the notes after them.", "values": {"neel_temperature_K": null, "mean_field_temperature_K": null, "curie_weiss_temperature_K": -3.5, "model_keeps_the_order": false, "magnon_bandwidth_meV": null, "mean_spins_with_what_they_induce_μB": {"Ni": 2.0, "Mn": 5.0}, "chief_couplings": [{"pair": "Ni–Ni", "distance_Å": 3.57, "neighbours": 2, "spins": "parallel", "J_meV": 3.23}, {"pair": "Ni–Ni", "distance_Å": 5.78, "neighbours": 2, "spins": "opposed", "J_meV": 0.07}, {"pair": "Ni–Ni", "distance_Å": 6.21, "neighbours": 2, "spins": "parallel", "J_meV": 0.03}, {"pair": "Ni–Ni", "distance_Å": 6.8, "neighbours": 4, "spins": "opposed", "J_meV": -0.07}, {"pair": "Ni–Ni", "distance_Å": 7.13, "neighbours": 2, "spins": "parallel", "J_meV": -0.62}, {"pair": "Ni–Ni", "distance_Å": 7.16, "neighbours": 4, "spins": "parallel", "J_meV": -0.23}, {"pair": "Mn–Mn", "distance_Å": 3.57, "neighbours": 2, "spins": "parallel", "J_meV": -0.38}, {"pair": "Mn–Mn", "distance_Å": 5.78, "neighbours": 2, "spins": "opposed", "J_meV": -0.09}, {"pair": "Mn–Mn", "distance_Å": 6.21, "neighbours": 2, "spins": "parallel", "J_meV": -0.11}, {"pair": "Mn–Mn", "distance_Å": 6.8, "neighbours": 4, "spins": "opposed", "J_meV": -0.07}, {"pair": "Mn–Mn", "distance_Å": 7.13, "neighbours": 2, "spins": "parallel", "J_meV": -0.14}, {"pair": "Mn–Mn", "distance_Å": 7.16, "neighbours": 4, "spins": "parallel", "J_meV": -0.34}, {"pair": "Ni–Mn", "distance_Å": 3.58, "neighbours": 4, "spins": "parallel", "J_meV": 0.41}, {"pair": "Ni–Mn", "distance_Å": 6.19, "neighbours": 4, "spins": "parallel", "J_meV": 0.2}, {"pair": "Ni–Mn", "distance_Å": 6.79, "neighbours": 4, "spins": "opposed", "J_meV": -0.01}, {"pair": "Ni–Mn", "distance_Å": 6.81, "neighbours": 4, "spins": "opposed", "J_meV": -0.17}]}, "structure": {"cell": {"a": 6.209, "b": 3.567, "c": 5.784, "beta": 89.78}, "sites": [["Ni", "1a", 0, 0, 0], ["Mn", "1e", 0.5, 0.5, 0], ["Cl", "2m", 0.3208, 0, 0.7599], ["Cl", "2n", 0.1539, 0.5, 0.2317]], "relaxed_in": "r²SCAN+U+rVV10 (U = 2.4 eV on Ni and 1.7 eV on Mn)", "starting_structure": "a calculated one from the Alexandria database"}, "ground_state": {"method": "r²SCAN+U+rVV10", "program": "dft", "energy_above_hull_meV_per_atom": 12, "magnetic_order": "antiferromagnetic"}, "notes_on_the_results": {"notes": ["They are fitted to E = −Σ J e·e over pairs of unit vectors, so a positive J favours parallel spins. There are 16 couplings, out to 7.2 Å, which take in those of longer bonds. The fit misses the energies by 0.01 meV per spin, where those energies span 5.2 meV per spin.", "All of one atom's couplings add up to: Ni +7.74, Mn +1.00 meV. In such a sum each counts as positive where it favours this order. In the model, parallel spins lie 1.1 meV per spin above this order, with the structure held.", "Cooled in UppASD, the model ends in a spiral or canted state, 0.21 meV per spin below this order. That gain is 8.7% of the cooled state's energy. In that state the Ni–Mn pairs at 3.58 Å that are parallel in this order have a mean cosine of +0.62, and the Mn–Mn pairs at 7.16 Å that are parallel in this order have a mean cosine of −0.22.", "In a classical Monte Carlo (UppASD) the cooled state orders at 9.4 K, against 24 K in mean field. Since that state isn't the collinear order that was calculated, neither of its temperatures is given as a value.", "With the same couplings, quantum spins that all had one S would have mean-field and Curie–Weiss temperatures (S + 1)/S times as large as these classical ones. But the model's moments differ in size, and if the real spins do too, no such factor holds."]}, "run_times": {"this_property": ["r²SCAN+U+rVV10 single point, 10 runs (spin-polarised): from 10 s to 19 s (both of those: 12 atoms, 32 k-points) on 4 vCPUs (Intel Xeon), summing to 2.4 min.", "r²SCAN+U+rVV10 single point, 19 runs (24 atoms, spin-polarised): from 7 s (16 k-points) to 20 s (24 k-points) on 16 vCPUs, summing to 4.0 min.", "UppASD, classical Heisenberg Monte Carlo temperature scan with the model's ground state (4 spins and 64 couplings per cell, supercells of some thousands of spins): 33 s on 16 vCPUs (AMD EPYC).", "Together these used 82 vCPU-minutes."]}}